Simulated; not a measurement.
{"formula": "Bi2Mo2O9", "space_group": "P2_1/c", "property": "relaxed structure and ground state", "method": {"name": "vdW-DF-cx", "program": "VASP 6.6.1", "in_general": "The crystal is relaxed with density functional theory in VASP, a plane-wave PAW code, using vdW-DF-cx, a nonlocal van der Waals functional, with spin. DFT starts from a learned potential's guess (PET-MAD or PET-OMat) where that lies near the starting structure, and from the starting structure too where the guess goes far. A few collinear magnetic orders are tried wherever a moment survives, and the relaxation keeps the starting symmetry unless such an order lowers it. All this is at 0 K, for perfectly ordered crystals, without zero-point energy, spin–orbit coupling or a Hubbard U. VASP gives the energies, forces and stresses, and our own optimiser moves the atoms and the cell, with the stress corrected for the finite cutoff.", "caveats": ["Spin–orbit coupling, which is left out, may narrow this gap. In our tests on 266 insulators with bismuth, pooled over methods from PBE and r²SCAN to hybrids and G₀W₀, it took 0.45 eV off the gap in the median, and up to 1.7."]}, "structure": {"cell": {"a": 11.825, "b": 10.797, "c": 16.756, "beta": 134.64}, "sites": [["Bi", "4e", 0.0024, 0.1226, 0.244], ["Bi", "4e", 0.3381, 0.6239, 0.2528], ["Bi", "4e", 0.3467, 0.6232, 0.6022], ["Bi", "4e", 0.3528, 0.1215, 0.5986], ["Mo", "4e", 0.0044, 0.6246, 0.9211], ["Mo", "4e", 0.0046, 0.6297, 0.588], ["Mo", "4e", 0.3285, 0.6238, 0.9172], ["Mo", "4e", 0.336, 0.1309, 0.9188], ["O", "4e", 0.0861, 0.2402, 0.6825], ["O", "4e", 0.0872, 0.506, 0.9012], ["O", "4e", 0.0986, 0.009, 0.9094], ["O", "4e", 0.0981, 0.746, 0.6956], ["O", "4e", 0.1395, 0.2085, 0.0392], ["O", "4e", 0.1489, 0.0505, 0.5981], ["O", "4e", 0.1548, 0.5635, 0.6013], ["O", "4e", 0.1683, 0.6904, 0.0575], ["O", "4e", 0.2065, 0.5149, 0.8062], ["O", "4e", 0.2153, 0.2516, 0.9006], ["O", "4e", 0.218, 0.745, 0.9102], ["O", "4e", 0.221, 0.0103, 0.8176], ["O", "4e", 0.4329, 0.5446, 0.0443], ["O", "4e", 0.4453, 0.0614, 0.0542], ["O", "4e", 0.455, 0.6969, 0.9068], ["O", "4e", 0.455, 0.1894, 0.9004], ["O", "4e", 0.472, 0.7387, 0.753], ["O", "4e", 0.4742, 0.0062, 0.7482]], "relaxed_in": "vdW-DF-cx", "starting_structure": "a measured one from the Crystallography Open Database", "before_relaxation": {"space_group": "P2_1/c", "cell": {"a": 11.899, "b": 10.813, "c": 16.86, "beta": 134.76}, "sites": [["Bi", "4e", 0.0027, 0.1232, 0.2441], ["Bi", "4e", 0.3408, 0.6228, 0.253], ["Bi", "4e", 0.345, 0.6229, 0.6033], ["Bi", "4e", 0.3566, 0.1209, 0.6002], ["Mo", "4e", 0.0053, 0.625, 0.9216], ["Mo", "4e", 0.0079, 0.6272, 0.5893], ["Mo", "4e", 0.3301, 0.623, 0.9173], ["Mo", "4e", 0.3365, 0.1321, 0.9209], ["O", "4e", 0.075, 0.241, 0.674], ["O", "4e", 0.079, 0.505, 0.899], ["O", "4e", 0.091, 0.006, 0.907], ["O", "4e", 0.098, 0.74, 0.694], ["O", "4e", 0.137, 0.2, 0.038], ["O", "4e", 0.143, 0.056, 0.595], ["O", "4e", 0.158, 0.563, 0.605], ["O", "4e", 0.168, 0.687, 0.056], ["O", "4e", 0.211, 0.512, 0.808], ["O", "4e", 0.214, 0.249, 0.899], ["O", "4e", 0.22, 0.743, 0.909], ["O", "4e", 0.227, 0.011, 0.823], ["O", "4e", 0.432, 0.546, 0.044], ["O", "4e", 0.436, 0.066, 0.053], ["O", "4e", 0.449, 0.692, 0.903], ["O", "4e", 0.453, 0.187, 0.903], ["O", "4e", 0.467, 0.739, 0.752], ["O", "4e", 0.472, 0.007, 0.745]]}}, "values": {"volume_Å3_per_atom": 14.64, "density_g_per_cm3": 6.58, "formation_energy_eV_per_atom": -1.794, "band_gap_eV": 2.59, "least_direct_gap_eV": 2.62, "magnetic_order": "none"}, "measured": ["The calculation began from the structure of COD 1529758 (Chen and Sleight, Journal of Solid State Chemistry, 1986)."], "notes_on_the_results": {"notes": ["Relaxed Bi₂Mo₂O₉: space group P2_1/c, 104 atoms in the primitive cell, 14.64 Å³ per atom, 6.58 g/cm³", "Neighbours: Bi1 has 8 O at 2.36 to 2.50 Å [BiO₈ square antiprism]. Bi2 and Bi3 have 8 O at 2.17 to 2.79 Å. Bi4 has 8 O (2 at 2.20 and 6 at 2.47 to 2.85 Å, the nearest two 72° apart). Mo1, Mo2, Mo3 and Mo4 have 4 O at 1.75 to 1.81 Å [MoO₄ tetrahedron, angles 105 to 117°]. O1, O7, O9, O13 and O16 have 1 Mo at 1.76 to 1.78 Å and 1 Bi at 2.35 to 2.48 Å (Mo–O–Bi 132 to 142°). O2, O3, O10 and O11 have 1 Mo at 1.78 to 1.81 Å and 2 Bi (1 at 2.40 to 2.48 and 1 at 2.79 to 2.85 Å). O4, O6, O8, O12, O14 and O15 have 1 Mo at 1.78 to 1.81 Å and 2 Bi at 2.42 to 2.70 Å. O5 has 1 Mo at 1.75 Å and 1 Bi at 2.68 Å (Mo–O–Bi 130°). O17 and O18 have 3 Bi at 2.17 to 2.21 Å. The shortest Bi–Bi distance is 3.57 Å, Bi–Mo 3.79 Å and Mo–Mo 3.82 Å.", "Formation energy: −1.794 eV per atom, from rhombohedral Bi (space group R-3m), bcc Mo (space group Im-3m) and O₂ molecules.", "Magnetism: no moments survive from a start with parallel spins.", "Band gap (vdW-DF-cx): 2.59 eV, indirect, from the zone-boundary point k = (0, 0, 0.5) to a point near k = (0, 0, 0.17). At their nearest, the two edges' k-points lie 0.18 Å⁻¹ apart. The least direct gap is 2.62 eV, at a point near k = (0.1, 0, 0.19). Spin–orbit coupling, which is left out, may narrow this gap. In our tests on 266 insulators with bismuth, pooled over methods from PBE and r²SCAN to hybrids and G₀W₀, it took 0.45 eV off the gap in the median, and up to 1.7. Here k is in the reciprocal axes of the conventional cell."]}, "run_times": {"this_calculation": ["The learned potential PET-MAD, first guess at the structure, which DFT may not use (104 atoms): 50 s on 4 vCPUs (AMD EPYC).", "VASP, vdW-DF-cx single point, 2 runs (104 atoms): 52 min (4 k-points, spin-polarised, light settings) and 77 min (3×3×3 k-mesh) on 32 vCPUs (AMD EPYC).", "The learned potential PET-OMat, finite-difference Hessian to precondition DFT's relaxation (104 atoms): 74 s on 4 vCPUs (AMD EPYC).", "VASP, vdW-DF-cx relaxation (104 atoms, 4 k-points, 5 steps): 3.5 h on 32 vCPUs (AMD EPYC).", "VASP, vdW-DF-cx single point with band energies (104 atoms, 8 k-points, bands at 97 k-points): 8.5 h on 32 vCPUs (AMD EPYC).", "Together these used 456 vCPU-hours."]}}